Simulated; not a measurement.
{"series": "Co adatoms at a close-packed step of metals' bcc (110) faces", "what_changes": "the substrate's metal", "about": "These values are gathered from the members' own records, and the series may have further members that aren't given here. A pair of members is compared in the methods that have both. The methods disagree on it if two put it in opposite orders, each by more than any stated margin, and it's otherwise too close to tell if one is within that margin. Signs are counted likewise. A percentage is null where the mean size is within the margin. Agreement between methods doesn't show that they're right.", "quantities": [{"quantity": "barrier for hopping along the step's foot, in eV", "methods_and_checks": ["Plane-wave PAW in the DFT code. Sites and paths were searched on a learned potential that was corrected to each member's first method, and were converged in every semilocal one, while any hybrid's values are single points. The steps lie only four to six rows apart, and wider terraces weren't tried. That, the slab's thinness and its k-mesh can each move a small value by a large part of itself. A barrier for hopping is the highest saddle on the lowest route that was found from the adatom's lowest site to a copy of it, less that site's energy. Against 5 measured barriers along steps, r²SCAN+rVV10's median error is 35% (0.27 eV), and against 10 measured Ehrlich–Schwoebel barriers it is 0.15 eV (120% of their mean size), with 0.68 eV the worst. PBEsol's are 39% and 136%, and RPBE's 30% and 98%. Always guessing the median measured value would err by 18% and 0.05 eV (44%), so both miss our marks. It was noticed afterwards that one measured descent probably counts from a trap at the step's brink. Counted so, r²SCAN+rVV10's median error falls to 0.10 eV (85%), which still misses. Real steps have kinks, at which descent can be easier."], "members": [{"member": "V(110)", "note": "Its own record lists a doubt, and the adatom is only metastable on the surface.", "PBEsol": 0.339, "r²SCAN+rVV10": 0.284, "RPBE": 0.318}, {"member": "Fe(110)", "RPBE": 0.315, "r²SCAN+rVV10": 0.353}, {"member": "Nb(110)", "note": "Its own record lists a doubt.", "PBEsol": 0.429, "r²SCAN+rVV10": 0.366, "RPBE": 0.392}, {"member": "Mo(110)", "note": "Its own record lists a doubt.", "r²SCAN+rVV10": 0.414, "PBEsol": 0.591, "RPBE": 0.481}, {"member": "Ta(110)", "note": "Its own record lists a doubt.", "PBEsol": 0.54, "r²SCAN+rVV10": 0.456, "RPBE": 0.477}], "agreement": {"margin": 0.02, "RPBE against r²SCAN+rVV10": {"on_each_member's_sign": {"agree": 5, "disagree": 0}, "on_each_pair's_order": {"agree": 7, "disagree": 0, "too_close_to_tell": 3}, "mean_difference": 0.022, "mean_absolute_difference_as_percent_of_the_mean_size": 9.9, "mean_absolute_difference_in_changes_between_members_as_percent_of_their_mean_size": 55.1}, "PBEsol against r²SCAN+rVV10": {"on_each_member's_sign": {"agree": 4, "disagree": 0}, "on_each_pair's_order": {"agree": 5, "disagree": 1}, "mean_difference": 0.0948, "mean_absolute_difference_as_percent_of_the_mean_size": 24.9, "mean_absolute_difference_in_changes_between_members_as_percent_of_their_mean_size": 68.6}}}, {"quantity": "Ehrlich–Schwoebel barrier, by a hop, in eV", "methods_and_checks": ["Plane-wave PAW in the DFT code. Sites and paths were searched on a learned potential that was corrected to each member's first method, and were converged in every semilocal one, while any hybrid's values are single points. The steps lie only four to six rows apart, and wider terraces weren't tried. That, the slab's thinness and its k-mesh can each move a small value by a large part of itself. An Ehrlich–Schwoebel barrier is the descent's saddle less that of the terrace's hop. Against 5 measured barriers along steps, r²SCAN+rVV10's median error is 35% (0.27 eV), and against 10 measured Ehrlich–Schwoebel barriers it is 0.15 eV (120% of their mean size), with 0.68 eV the worst. PBEsol's are 39% and 136%, and RPBE's 30% and 98%. Always guessing the median measured value would err by 18% and 0.05 eV (44%), so both miss our marks. It was noticed afterwards that one measured descent probably counts from a trap at the step's brink. Counted so, r²SCAN+rVV10's median error falls to 0.10 eV (85%), which still misses. Real steps have kinks, at which descent can be easier."], "members": [{"member": "V(110)", "note": "Its own record lists a doubt, and the adatom is only metastable on the surface.", "PBEsol": 1.165, "r²SCAN+rVV10": 1.335, "RPBE": 1.092}, {"member": "Fe(110)", "RPBE": 1.114, "r²SCAN+rVV10": 1.4}, {"member": "Nb(110)", "note": "Its own record lists a doubt.", "PBEsol": 0.864, "r²SCAN+rVV10": 0.8, "RPBE": 0.737}, {"member": "Mo(110)", "note": "Its own record lists a doubt.", "r²SCAN+rVV10": 0.675, "PBEsol": 0.779, "RPBE": 0.614}, {"member": "Ta(110)", "note": "Its own record lists a doubt.", "r²SCAN+rVV10": 0.823, "RPBE": 0.733}]}, {"quantity": "Ehrlich–Schwoebel barrier, by exchange, in eV", "methods_and_checks": ["Plane-wave PAW in the DFT code. Sites and paths were searched on a learned potential that was corrected to each member's first method, and were converged in every semilocal one, while any hybrid's values are single points. The steps lie only four to six rows apart, and wider terraces weren't tried. That, the slab's thinness and its k-mesh can each move a small value by a large part of itself. An Ehrlich–Schwoebel barrier is the descent's saddle less that of the terrace's hop. Against 5 measured barriers along steps, r²SCAN+rVV10's median error is 35% (0.27 eV), and against 10 measured Ehrlich–Schwoebel barriers it is 0.15 eV (120% of their mean size), with 0.68 eV the worst. PBEsol's are 39% and 136%, and RPBE's 30% and 98%. Always guessing the median measured value would err by 18% and 0.05 eV (44%), so both miss our marks. It was noticed afterwards that one measured descent probably counts from a trap at the step's brink. Counted so, r²SCAN+rVV10's median error falls to 0.10 eV (85%), which still misses. Real steps have kinks, at which descent can be easier."], "members": [{"member": "V(110)", "note": "Its own record lists a doubt, and the adatom is only metastable on the surface.", "PBEsol": 0.002, "r²SCAN+rVV10": 0.384, "RPBE": 0.15}, {"member": "Fe(110)", "RPBE": 0.206, "r²SCAN+rVV10": 0.264}, {"member": "Nb(110)", "note": "Its own record lists a doubt.", "PBEsol": -0.085, "r²SCAN+rVV10": 0.17, "RPBE": 0.113}, {"member": "Mo(110)", "note": "Its own record lists a doubt.", "r²SCAN+rVV10": 0.739, "PBEsol": 0.556, "RPBE": 0.652}, {"member": "Ta(110)", "note": "Its own record lists a doubt.", "r²SCAN+rVV10": 0.283, "RPBE": 0.225}]}, {"quantity": "energy at the step's foot, from the terrace, in eV", "methods_and_checks": ["Plane-wave PAW in the DFT code. Sites and paths were searched on a learned potential that was corrected to each member's first method, and were converged in every semilocal one, while any hybrid's values are single points. The steps lie only four to six rows apart, and wider terraces weren't tried. That, the slab's thinness and its k-mesh can each move a small value by a large part of itself. It is negative where the step's foot binds the adatom more strongly than the terrace does. It wasn't checked against measurements."], "members": [{"member": "V(110)", "note": "Its own record lists a doubt, and the adatom is only metastable on the surface.", "PBEsol": -0.63, "r²SCAN+rVV10": -0.369, "RPBE": -0.434}, {"member": "Fe(110)", "RPBE": -0.416, "r²SCAN+rVV10": -0.386}, {"member": "Nb(110)", "note": "Its own record lists a doubt.", "PBEsol": -0.685, "r²SCAN+rVV10": -0.616, "RPBE": -0.528}, {"member": "Mo(110)", "note": "Its own record lists a doubt.", "r²SCAN+rVV10": -0.547, "PBEsol": -0.469, "RPBE": -0.357}, {"member": "Ta(110)", "note": "Its own record lists a doubt.", "r²SCAN+rVV10": -0.546, "RPBE": -0.497}]}, {"quantity": "adsorption energy at the step's foot, in eV", "methods_and_checks": ["Plane-wave PAW in the DFT code. Sites and paths were searched on a learned potential that was corrected to each member's first method, and were converged in every semilocal one, while any hybrid's values are single points. The steps lie only four to six rows apart, and wider terraces weren't tried. That, the slab's thinness and its k-mesh can each move a small value by a large part of itself. An adsorption energy is from the clean slab and the free atom, and is negative where the atom binds. Against 26 measured adsorption energies of metal atoms, nearly all on metals, r²SCAN+rVV10's median error is 26% (0.53 eV; always guessing the measured median gives 15%), and it binds too strongly in 21. That misses our mark of 10%."], "members": [{"member": "V(110)", "note": "Its own record lists a doubt, and the adatom is only metastable on the surface.", "PBEsol": -6.054, "r²SCAN+rVV10": -4.739, "RPBE": -4.631}, {"member": "Fe(110)", "RPBE": -4.317, "r²SCAN+rVV10": -4.953}, {"member": "Nb(110)", "note": "Its own record lists a doubt.", "PBEsol": -5.707, "r²SCAN+rVV10": -4.696, "RPBE": -4.356}, {"member": "Mo(110)", "note": "Its own record lists a doubt.", "r²SCAN+rVV10": -4.737, "PBEsol": -5.671, "RPBE": -4.276}, {"member": "Ta(110)", "note": "Its own record lists a doubt.", "PBEsol": -6.113, "r²SCAN+rVV10": -5.106, "RPBE": -4.753}], "agreement": {"margin": 0.02, "all methods": {"on_each_member's_sign": {"agree": 5, "disagree": 0}, "on_each_pair's_order": {"agree": 6, "disagree": 3, "too_close_to_tell": 1}}, "RPBE against r²SCAN+rVV10": {"on_each_member's_sign": {"agree": 5, "disagree": 0}, "on_each_pair's_order": {"agree": 6, "disagree": 3, "too_close_to_tell": 1}, "mean_difference": 0.38, "mean_absolute_difference_as_percent_of_the_mean_size": 7.8, "mean_absolute_difference_in_changes_between_members_as_percent_of_their_mean_size": 113.6}, "PBEsol against r²SCAN+rVV10": {"on_each_member's_sign": {"agree": 4, "disagree": 0}, "on_each_pair's_order": {"agree": 4, "disagree": 1, "too_close_to_tell": 1}, "mean_difference": -1.07, "mean_absolute_difference_as_percent_of_the_mean_size": 22.1, "mean_absolute_difference_in_changes_between_members_as_percent_of_their_mean_size": 93.1}}}]}